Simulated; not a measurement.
{"title": "On bare amorphous HfO₂, one Hf atom takes 4 OCH₃", "sort": "removal by an acid", "process": "A model of a step in thermal atomic layer etching. Materials and reagents are varied systematically, so this pair needn't be a known or workable etch.", "surface": "bare amorphous HfO₂. The reacting atom is one of the top Hf atoms, chosen for its low coordination. It starts with 5 O as neighbours.", "notation": "Each energy is that of its equation's right side less the left, so it's negative where energy is released. What isn't in square brackets is a gas.", "series": [{"series": "On oxides, a metal atom takes 4 OCH₃", "what_changes": "the surface", "here": "bare amorphous HfO₂"}, {"series": "On bare amorphous HfO₂, one Hf atom takes 4 of an anionic ligand", "what_changes": "the ligand", "here": "OCH₃"}, {"series": "On bare amorphous HfO₂, one Hf atom takes one OCH₃ after another", "what_changes": "their number", "here": 4}, {"series": "On oxides, a metal atom takes as many OCH₃ as its valence", "what_changes": "the surface", "here": "bare amorphous HfO₂"}], "method": {"slab": "The slab was cut from a glass that the learned potential PET-MAD-S 1.6 quenched from the melt, and that r²SCAN+rVV10 relaxed to zero stress. Its lower part is held, and carries three split water molecules. That potential placed the water, and annealed the slab, and r²SCAN+rVV10 then chose among several forms. For this record DFT relaxed all but the 49 held atoms of the slab's 93 (Hf₂₈H₆O₅₉), in a periodic cell of 11.05 by 10.82 Å at 92° (1.19 nm²) that is 30 Å high.", "dft": "Plane-wave PAW DFT in our DFT code, with a cutoff of 570 eV (around which the plane waves fade out), the Γ point alone, Gaussian smearing of 0.02 eV and a dipole correction. Each gas is one molecule in a box, at the same cutoff. Structures were converged on r²SCAN+rVV10's own forces, to 0.03 eV/Å unless a doubt says otherwise, by our optimiser, in which a learned potential only chooses the next point. Each energy is then a single point with a search for lower electronic states, magnetic ones included. The values in HSE06-D3(BJ), rev-vdW-DF2, RPBE and ωB97M-V are such single points on r²SCAN+rVV10's structures, and not those methods' own minima or saddles. RPBE has no dispersion term, so can put a state that dispersion binds, as it does a large adsorbed molecule, far too high.", "search": "Each changed surface was searched with the potential PET-MAD-S 1.6, learned from r²SCAN without spin, with D3(BJ) added, in 432 to 576 relaxations from random starts, short hot dynamics, ligands placed anew, hops of anions and hops of protons. Only forms in which every ligand is whole and bonded to the reacting atom, and no other metal atom has moved by over 1.6 Å, were counted. Those counts include a deeper search, from new starts and with more moves of anions, for the surface with 3 OCH₃ on its Hf atom and 3 H on its O atoms, the surface with 4 OCH₃ on its Hf atom and 4 H on its O atoms and the surface without its Hf atom and with 4 H in its place. The vacancy was also searched without the limit on moves, which gained 0.1 eV at most. Molecules' shapes and spins were searched with the learned potential OrbMol-v2. DFT relaxed the lowest one or few of each, and its own lowest is given. A lower form may exist."}, "known_errors": ["This sort missed our check against whether acetylacetone etches oxide powders continuously, a little or not at all, which tests only an order. Over 9 cases, the energy of an atom's whole removal from one flat face in r²SCAN+rVV10 put 7 of 20 like pairs (35%) in the measured order, where the mark was 75% and chance gives 50%. So these energies alone don't tell which oxides an acid etches. No other acid was tested. Split afterwards, 4 of 6 pairs of one valence were right, but only 3 of the other 14. The likely reason is that these energies lack the entropy of the gas that is used up, and so favour a metal that takes more ligands.", "A search with twice the effort and another seed led DFT to a form of one of the changed surfaces over 0.1 eV lower in 11 of 46 repeated cases (by up to 1.33 eV). Those repeats were made without any deeper search. On halides, slabs with 1.5 to 2.1 times the atoms changed 12 cases' energies by 0.076 eV on average (2.1% of their mean size), and by at most 0.22. VASP, on the same structures and where it found the same total moments, changed 26 cases' energies by 0.035 eV on average (1.3% of their mean size), and by at most 0.18. A finer k-mesh changed 24 cases' energies by 0.007 eV on average (0.2% of their mean size), and by at most 0.08.", "With two or more ligands on the atom, one search alone can miss a far lower form. ", "Molecules and crystals passed our check of the changes between like cases, against measured or tabulated enthalpies, which include the vibrations that these energies lack. r²SCAN+rVV10's mean errors, with their shares of the enthalpies' mean size, were 0.17 eV (5%) for 19 sublimations of halides, 0.10 eV (9%) for 13 gaseous dimers and adducts, 0.31 eV (33%) for 9 gas reactions that each exchange two to four F for Cl (half of it from InF₃ alone) and 0.33 eV (35%) for 4 reactions that form gaseous acetylacetonates. In the first two groups its values mostly lie above the enthalpies. On r²SCAN+rVV10's structures the four shares were 4, 8, 50 and 52% in HSE06-D3(BJ); 11, 10, 39 and 46% in rev-vdW-DF2; 43, 42, 41 and 53% in RPBE; 4, 5, 35 and 24% in ωB97M-V.", "Energies are electronic ones, extrapolated to no smearing, with no zero-point, thermal or entropy terms and no spin–orbit coupling. They hold for this slab and coverage, and the slab's size wasn't varied for this case.", "These are differences between minima. No barrier was calculated, nor any decomposition of the ligands, and each gas is the one written molecule, though some would condense or form larger ones."], "doubts": ["This is one patch of 1.2 nm² of one glass, whose sites differ from each other and from other patches'."], "values": [{"quantity": "energy to take up the last ligand from its acid", "definition": "[the surface with 3 OCH₃ on its Hf atom and 3 H on its O atoms] + CH₃OH → [the surface with 4 OCH₃ on its Hf atom and 4 H on its O atoms]", "eV": {"r²SCAN+rVV10": -0.7, "HSE06-D3(BJ)": -0.59, "rev-vdW-DF2": -0.53, "RPBE": 0.24, "ωB97M-V": -0.63}, "agreement": "The 4 methods with dispersion agree on the sign, and span 0.17 eV, or 24% of r²SCAN+rVV10's value. RPBE, without dispersion, has the opposite sign to r²SCAN+rVV10."}, {"quantity": "energy for the atom to leave with its ligands", "definition": "[the surface with 4 OCH₃ on its Hf atom and 4 H on its O atoms] → [the surface without its Hf atom and with 4 H in its place] + Hf(OCH₃)₄", "eV": {"r²SCAN+rVV10": 3.66, "HSE06-D3(BJ)": 3.45, "rev-vdW-DF2": 2.83, "RPBE": -0.42, "ωB97M-V": 3.8}, "agreement": "The 4 methods with dispersion agree on the sign, and span 0.97 eV, or 27% of r²SCAN+rVV10's value. RPBE, without dispersion, has the opposite sign to r²SCAN+rVV10."}, {"quantity": "energy of the whole removal from this site", "definition": "[the starting surface] + 4 CH₃OH → [the surface without its Hf atom and with 4 H in its place] + Hf(OCH₃)₄", "eV": {"r²SCAN+rVV10": -2.07, "HSE06-D3(BJ)": -1.9, "rev-vdW-DF2": -1.96, "RPBE": -1.73, "ωB97M-V": -1.93}, "agreement": "The 4 methods with dispersion agree on the sign, and span 0.17 eV, or 8% of r²SCAN+rVV10's value. RPBE, without dispersion, has the same sign as r²SCAN+rVV10."}], "notes": ["With 3 OCH₃, 1 of the surface's own O has changed site. That state's energy includes this, on which the methods can differ much.", "In the search for the surface with 4 OCH₃ on its Hf atom and 4 H on its O atoms, the learned potential met a form 0.27 eV below its own lowest, in which a ligand was no longer bonded to the reacting atom, and which DFT didn't calculate. That form was passed over, so the state may be metastable.", "With 4 OCH₃, 1 of the surface's own O has changed site. That state's energy includes this, on which the methods can differ much."], "states": {"about": "All of these are r²SCAN+rVV10's, unless a key names another method. An atom's number is its place in the cell, and a bonded neighbour is any atom within about 1.3 times the sum of the covalent radii. A slab's gap and edges are those of the whole thin slab at its k-points, surface states and underside included, so they aren't the material's own. Where a molecule has no bound empty level, its LUMO is a state of its box. The dipole is the whole cell's, and is positive where its positive end is on top. Numbers differ from state to state. Positions are those of the reacting atom, its ligands and their bonded neighbours, or of the atoms around a vacancy, with the vacuum along +z.", "each": [{"state": "the starting surface", "formula": "Hf₂₈H₆O₅₉", "bonded_neighbours_Å": {"Hf84": "O68 2.01, O83 2.01, O54 2.02, O81 2.06, O78 2.22"}, "bonds_that_tie_it_to_the_surface_Å": {"Hf84": [2.01, 2.01, 2.02, 2.06, 2.22]}, "bader_charges_e": {"Hf84": 2.67}, "gap_eV": {"r²SCAN+rVV10": 4.29, "HSE06-D3(BJ)": 5.35}, "band_edges_from_the_vacuum_eV": {"r²SCAN+rVV10": {"highest_filled": -7.09, "lowest_empty": -2.8}, "HSE06-D3(BJ)": {"highest_filled": -7.79, "lowest_empty": -2.43}}, "dipole_e_Å": -0.37, "positions_Å": "O54 0.50 6.81 13.90; O68 3.05 8.14 14.26; O78 0.85 4.96 15.83; O81 3.36 5.31 15.56; O83 0.99 8.44 15.93; Hf84 1.97 6.80 15.29"}, {"state": "the surface with 3 OCH₃ on its Hf atom and 3 H on its O atoms", "formula": "Hf₂₈C₃H₁₈O₆₂", "other_starts_relaxed_by_dft_lie_higher_by_eV": [0.06, 0.2, 0.22], "bonded_neighbours_Å": {"Hf84": "O81 1.96, O100 1.98, O68 2.08, O78 2.16, O106 2.26, O94 2.57, O54 2.63", "H99": "O72 0.98", "H105": "O83 0.96", "H111": "O82 0.97"}, "bonds_that_tie_it_to_the_surface_Å": {"Hf84": [1.96, 2.08, 2.16, 2.63]}, "ligands'_bonds_to_metal_atoms_Å": ["OCH₃: O94–Hf64 2.36, O94–Hf69 2.19, O94–Hf84 2.57", "OCH₃: O100–Hf84 1.98", "OCH₃: O106–Hf55 2.12, O106–Hf84 2.26"], "rise_from_its_starting_place_Å": 0.28, "bader_charges_e": {"Hf84": 2.7, "O94": -1.26, "O100": -1.23, "O106": -1.25, "sum over the ligands": -2.06}, "gap_eV": {"r²SCAN+rVV10": 4.29, "HSE06-D3(BJ)": 5.43}, "dipole_e_Å": 0.26}, {"state": "the surface with 4 OCH₃ on its Hf atom and 4 H on its O atoms", "formula": "Hf₂₈C₄H₂₂O₆₃", "other_starts_relaxed_by_dft_lie_higher_by_eV": [0.0, 0.17, 0.49], "bonded_neighbours_Å": {"Hf84": "O100 1.97, O105 1.97, O81 2.17, O112 2.23, O78 2.26, O68 2.27, O94 2.47", "H99": "O83 0.96", "H110": "O82 0.97", "H111": "O81 0.98", "H117": "O72 0.99"}, "bonds_that_tie_it_to_the_surface_Å": {"Hf84": [2.17, 2.26, 2.27]}, "ligands'_bonds_to_metal_atoms_Å": ["OCH₃: O94–Hf64 2.25, O94–Hf69 2.25, O94–Hf84 2.47", "OCH₃: O100–Hf84 1.97", "OCH₃: O105–Hf84 1.97", "OCH₃: O112–Hf55 2.12, O112–Hf84 2.23"], "rise_from_its_starting_place_Å": 0.72, "bader_charges_e": {"Hf84": 2.74, "O94": -1.26, "O100": -1.23, "O105": -1.24, "O112": -1.24, "sum over the ligands": -2.69}, "gap_eV": {"r²SCAN+rVV10": 4.05, "HSE06-D3(BJ)": 5.17}, "band_edges_from_the_vacuum_eV": {"r²SCAN+rVV10": {"highest_filled": -6.01, "lowest_empty": -1.96}, "HSE06-D3(BJ)": {"highest_filled": -6.76, "lowest_empty": -1.58}}, "dipole_e_Å": 0.13, "positions_Å": "Hf55 5.09 4.39 15.86; Hf64 2.37 10.08 14.72; O68 2.91 8.13 14.21; Hf69 -0.83 8.51 14.68; O72 4.73 2.88 17.37; O78 1.21 4.97 15.65; O81 3.80 5.65 14.78; O82 3.06 11.05 16.70; O83 2.02 2.78 17.19; Hf84 2.46 6.82 16.01; O94 1.00 8.81 15.97; C95 0.66 9.32 17.28; H96 -0.16 8.74 17.70; H97 1.52 9.23 17.94; H98 0.35 10.37 17.19; H99 1.66 3.49 17.73; O100 3.71 8.17 16.73; C101 4.38 8.43 17.92; H102 3.69 8.43 18.78; H103 5.15 7.66 18.10; H104 4.88 9.40 17.88; O105 1.38 6.75 17.66; C106 0.51 6.00 18.42; H107 0.99 5.63 19.34; H108 -0.37 6.59 18.72; H109 0.13 5.12 17.86; H110 2.36 11.52 17.17; H111 4.14 6.16 14.01; O112 3.70 5.35 17.13; C113 3.76 5.30 18.55; H114 3.29 6.19 18.97; H115 3.23 4.43 18.94; H116 4.80 5.24 18.88; H117 3.77 2.91 17.59"}, {"state": "CH₃OH", "formula": "CH₄O", "bonded_neighbours_Å": {"H1": "O2 0.96"}, "bader_charges_e": {"H1": 0.56, "O2": -1.11}}, {"state": "the surface without its Hf atom and with 4 H in its place", "formula": "Hf₂₇H₁₀O₅₉", "other_starts_relaxed_by_dft_lie_higher_by_eV": [0.0, 0.24, 0.24], "bonded_neighbours_Å": {"H93": "O68 0.96", "H94": "O81 0.96", "H95": "O82 0.96", "H96": "O83 0.96", "O68": "H93 0.96, Hf48 2.15, Hf64 2.19", "O54": "Hf62 2.09, Hf69 2.10, Hf33 2.12", "O81": "H94 0.96, Hf55 2.08, Hf79 2.29", "O83": "H96 0.96, Hf64 2.19, Hf69 2.22", "O78": "Hf62 1.96, Hf79 1.99"}, "gap_eV": {"r²SCAN+rVV10": 4.46, "HSE06-D3(BJ)": 5.53}, "dipole_e_Å": 0.08, "positions_Å": "O54 0.31 6.95 13.90; O68 3.13 8.26 14.29; O78 0.67 4.58 16.00; O81 3.22 4.90 15.92; O82 3.17 10.63 16.75; O83 0.94 8.94 15.94; H93 2.88 7.48 14.80; H94 2.76 5.45 16.56; H95 2.58 10.69 17.51; H96 1.19 8.45 16.72"}, {"state": "Hf(OCH₃)₄", "formula": "HfC₄H₁₂O₄", "bonded_neighbours_Å": {"Hf1": "O17 1.92, O12 1.92, O7 1.92, O2 1.92"}, "bader_charges_e": {"Hf1": 2.65, "O2": -1.27, "O7": -1.27, "O12": -1.27, "O17": -1.27}, "homo_lumo_gap_eV": {"r²SCAN+rVV10": 6.07, "HSE06-D3(BJ)": 6.58}, "positions_Å": "Hf1 8.80 9.54 8.82; O2 7.81 7.98 8.30; C3 7.09 6.85 7.92; H4 6.53 6.44 8.77; H5 6.38 7.09 7.12; H6 7.77 6.07 7.55; O7 10.66 9.26 8.47; C8 12.02 9.06 8.22; H9 12.61 9.24 9.12; H10 12.20 8.03 7.89; H11 12.37 9.74 7.44; O12 8.18 11.05 7.82; C13 7.74 12.15 7.10; H14 8.55 12.58 6.51; H15 6.93 11.87 6.42; H16 7.36 12.93 7.78; O17 8.54 9.86 10.69; C18 8.35 10.10 12.05; H19 9.30 10.14 12.58; H20 7.83 11.05 12.20; H21 7.74 9.30 12.50"}]}, "run_times": ["r²SCAN+rVV10 relaxation in our DFT code, with the learned potential PET-MAD choosing the steps, 17 runs (93 to 117 atoms): 36 to 208 s each on 16 vCPUs (AMD EPYC, Intel Xeon).", "r²SCAN+rVV10 single point in our DFT code, with a search for lower electronic states, 17 runs (93 to 117 atoms): 81 to 222 s each on 16 vCPUs (AMD EPYC, Intel Xeon).", "search for low forms with the learned potential PET-MAD and D3(BJ), 11 runs (96 to 117 atoms): 898 to 3,040 s each on 16 vCPUs (AMD EPYC, Intel Xeon).", "search for low forms with the learned potential PET-MAD and D3(BJ) (93 atoms): 1,671 s on 32 vCPUs (AMD EPYC).", "rev-vdW-DF2 single point in our DFT code, with a search for lower electronic states, 5 runs (93 to 117 atoms): 45 to 209 s each on 16 vCPUs (AMD EPYC, Intel Xeon).", "RPBE single point in our DFT code, with a search for lower electronic states, 5 runs (93 to 117 atoms): 38 to 148 s each on 16 vCPUs (AMD EPYC, Intel Xeon).", "HSE06-D3(BJ) single point in our DFT code, with a search for lower electronic states (93 atoms): 17 s on one H200.", "ωB97M-V single point in our DFT code, with a search for lower electronic states (93 atoms): 49 s on one H200.", "HSE06-D3(BJ) single point in our DFT code, with a search for lower electronic states, 2 runs (111 to 117 atoms): 472 to 1,076 s each on 16 vCPUs (AMD EPYC, Intel Xeon).", "ωB97M-V single point in our DFT code, with a search for lower electronic states, 2 runs (111 to 117 atoms): 2,009 to 3,606 s each on 16 vCPUs (AMD EPYC, Intel Xeon).", "search for a molecule's low forms with the learned potential OrbMol-v2, 2 runs (6 to 21 atoms): 9 to 42 s each on 8 vCPUs (Intel Xeon).", "r²SCAN+rVV10 relaxation of a molecule in our DFT code, with the learned potential OrbMol-v2 choosing the steps, 2 runs (6 to 21 atoms): 14 to 70 s each on 16 vCPUs (AMD EPYC).", "r²SCAN+rVV10 single point of a molecule in our DFT code, with a search for lower electronic states (6 atoms): 38 s on 8 vCPUs (AMD EPYC).", "rev-vdW-DF2 single point of a molecule in our DFT code, with a search for lower electronic states (6 atoms): 20 s on 8 vCPUs (AMD EPYC).", "RPBE single point of a molecule in our DFT code, with a search for lower electronic states (6 atoms): 15 s on 8 vCPUs (AMD EPYC).", "HSE06-D3(BJ) single point of a molecule in our DFT code, with a search for lower electronic states (6 atoms): 24 s on 8 vCPUs (AMD EPYC).", "ωB97M-V single point of a molecule in our DFT code, with a search for lower electronic states (6 atoms): 80 s on 8 vCPUs (AMD EPYC).", "HSE06-D3(BJ) single point in our DFT code, with a search for lower electronic states, 2 runs (96 atoms): 21 to 23 s each on one H100.", "ωB97M-V single point in our DFT code, with a search for lower electronic states, 2 runs (96 atoms): 46 to 48 s each on one H100.", "r²SCAN+rVV10 single point of a molecule in our DFT code, with a search for lower electronic states (21 atoms): 75 s on 16 vCPUs (AMD EPYC).", "rev-vdW-DF2 single point of a molecule in our DFT code, with a search for lower electronic states (21 atoms): 28 s on 16 vCPUs (AMD EPYC).", "RPBE single point of a molecule in our DFT code, with a search for lower electronic states (21 atoms): 20 s on 16 vCPUs (AMD EPYC).", "HSE06-D3(BJ) single point of a molecule in our DFT code, with a search for lower electronic states (21 atoms): 10 s on one H200.", "ωB97M-V single point of a molecule in our DFT code, with a search for lower electronic states (21 atoms): 30 s on one H200."]}